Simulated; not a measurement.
{"formula": "Bi2S3", "space_group": "C2/m", "property": "barrier to an ion's migration", "of": {"ion": "S", "charge": -2, "mechanism": "vacancy", "path": "the easiest"}, "method": {"name": "HSE06 in a supercell, on paths from nudged elastic bands in the learned potential PET-MAD", "program": "The DFT code, with UPET 0.3.1 and ASE 3.30 for the paths", "known_error": "In our tests on 21 barriers of charged defects in insulators, nearly all of them vacancies, HSE06 missed the measured one by 0.16 eV on average and was too low in 17, where r²SCAN missed by 0.13 eV."}, "notes": ["The barrier is the least energy, above the lowest form of one isolated vacancy, at which the hops that were found join into an endless path. The energy to make the vacancy, its binding to other defects, and zero-point motion are left out.", "The potential's own figures come from structures that the learned potential PET-MAD relaxed and DFT didn't. The potential was trained on r²SCAN, and has no notion of charge.", "HSE06 samples the supercell's whole zone with one special k-point.", "The limiting hop is that of DFT's path, and needn't be the one that sets the potential's own barrier.", "An element's sites are numbered in the order in which the structure lists them.", "The search follows a limited number of forms and hops, and can miss a lower path.", "Fixed settings of the search for hops, unless a run says otherwise: BFGS relaxes the defect's forms to 0.015 eV/Å or for 150 steps, whichever comes first. Each hop is first relaxed halfway along, in up to 5 of the roomiest ways past the atoms in between. Only hops that may bear on a barrier, and a few more, get a band, by one of those ways. Another way gets one only if its middle lies below that band's top, so a lower way can be missed. A band starts with 5 to 9 images between its ends, and has springs of 1 eV/Å² and the improved tangent. FIRE moves it to 0.3 eV/Å or for 25 steps, and then, with its top image climbing and looser limits for the others, to 0.04 eV/Å or for 80 steps. A band that passes a resting place is split there. A top image that hasn't settled is then moved on its own, by BFGS. A hop is given up if its ends relax to other places, if over 0.12 eV/Å is left on its top image, or if an atom jumps over 2.2 Å between images. In a larger cell BFGS relaxes each form and saddle to 0.01 eV/Å or for 110 steps, with a saddle kept from moving along its unstable mode, or along its band if none is found. It counts as lost there if its fastest atom's distance to one of its 4 nearest neighbours changes by over 0.3 Å. Any band still running 120 minutes into the search is stopped, and so is any relaxation at 180 minutes.", "Fixed settings of the denser bands in PET-MAD: up to 12 hops that still have no saddle, and may decide the easiest path or the barrier that was asked for, get such bands from two starts, and keep the lower. Those have 7 to 35 images between their ends, whatever number the run has set, and springs of 5 eV/Å². FIRE moves them whole for up to 250 steps, and only then do their top images climb, by BFGS. They are given up 220 minutes into the search, and in this potential the search's other two limits on time are 180 minutes longer than usual.", "Fixed settings of DFT's correction of a hop: it takes up to 10 quasi-Newton steps, which start from the potential's force constants and move no atom over 0.2 Å. They end once the next is predicted to change the energy by under 0.02 eV, or 0.06 after the last that is allowed, and that change is added. A saddle whose first forces reach 0.15 eV/Å (rms) is also tested by a step off it, if any step is left. HSE06 takes its own such steps after the semilocal functional's, from that one's geometry and force constants wherever it has settled the cell.", "The values leave out spin–orbit coupling.", "The remaining notes are on the crystal's structure and ground state.", "The ground state's two gaps alone don't show whether spin–orbit coupling has inverted the bands.", "Without spin–orbit coupling, the gap in r²SCAN+rVV10 of a compound of Pb, Bi or Po can be far wider than the real one, as it is in PbTe and Bi₂Te₃.", "With spin–orbit coupling a gap in r²SCAN+rVV10 is usually too narrow, unless the bands are inverted, so it needn't be nearer the real one than the gap without."], "caution": "Some of these results are doubtful; see the notes after them.", "structure": {"cell": {"a": 17.387, "b": 4.026, "c": 11.217, "beta": 95.25}, "sites": [["Bi", "4i", 0.1507, 0, 0.467], ["Bi", "4i", 0.1637, 0, 0.0784], ["Bi", "4i", 0.4804, 0, 0.202], ["S", "2a", 0, 0, 0], ["S", "4i", 0.0321, 0, 0.6459], ["S", "4i", 0.2947, 0, 0.3913], ["S", "4i", 0.3234, 0, 0.0865], ["S", "4i", 0.3633, 0, 0.7447]], "relaxed_in": "r²SCAN+rVV10", "starting_structure": "a calculated one from the Alexandria database"}, "values": {"barrier_eV": 1.02, "path_crosses_the_crystal": "along b", "hops_calculated_in_DFT": [{"between": "S3 and S5", "length_Å": 3.63, "saddle_above_the_lowest_form_eV": 1.02}, {"between": "S2 and S3", "length_Å": 3.68, "saddle_above_the_lowest_form_eV": 1.02}, {"between": "S4 and S4", "length_Å": 4.03, "direction": "along b", "saddle_above_the_lowest_form_eV": 1.06}, {"between": "S3 and S3", "length_Å": 3.62, "saddle_above_the_lowest_form_eV": 1.1}, {"between": "S2 and S2", "length_Å": 4.03, "direction": "along b", "saddle_above_the_lowest_form_eV": 1.15}, {"between": "S2 and S5", "length_Å": 3.81, "saddle_above_the_lowest_form_eV": 1.16}, {"between": "S2 and S4", "length_Å": 4.24, "saddle_above_the_lowest_form_eV": 1.23}, {"between": "S2 and S2", "length_Å": 5.24, "saddle_above_the_lowest_form_eV": 1.23}], "energy_above_the_lowest_form_eV": {"S2": 0.0, "S3": 0.31, "S5": 0.49, "S4": 0.77}, "neighbours_of_the_moving_ion": {"at_the_limiting_saddle": "3 Bi at 2.55 to 2.97 Å and 4 S at 3.40 to 3.56 Å", "nearest_other_atom_there": "Bi at 3.93 Å", "nearest_Bi_there_had_they_not_moved": "2.44 to 3.17 Å", "nearest_Bi_when_it_is_on_its_lattice_site": "5 at 2.73 to 3.11 Å"}, "by_the_learned_potential_alone": {"barrier_without_size_correction_eV": 0.81, "energies_along_the_limiting_hop_without_size_correction_eV": [0.12, 0.26, 0.74, 0.87, 0.97, 0.93, 0.79, 0.59, 0.44], "limiting_hop_bows_by_Å": 0.3}}, "ground_state": {"method": "r²SCAN+rVV10", "program": "dft", "energy_above_hull_meV_per_atom": 32, "magnetic_order": "none"}, "notes_on_the_results": {"notes": ["The supercell has 45 atoms and repeats every 10.6 Å, with the crystal's lattice held. The vacancy is made by removing S²⁻, against a uniform background charge, so no polaron goes with it. The lattice is r²SCAN+rVV10's, and HSE06's own could give another barrier. Nothing is added to HSE06 for the dispersion forces that the ground state's method has. The potential has no notion of charge, so its own energies may be those of another charge.", "As the potential relaxes it in this supercell, without DFT, the vacancy is lowest at S2. It is 0.12 eV higher at S3, 0.19 eV higher at S4, 0.43 eV higher at S5 and 0.75 eV higher at S1.", "The barrier isn't corrected for the strain between the defect and its periodic copies, which is often worth 0.1 eV. The potential's correction, from a cell of 315 atoms (20.1 Å), wasn't applied, since the potential misses HSE06's energy for a form or saddle here by over 0.2 eV. The potential's own barrier is about the same in both cells, at 0.81 and 0.80 eV. By a sum over point charges, the charge's interaction with its copies makes the barrier too high by about 0.7 eV divided by the static permittivity, which wasn't calculated.", "For comparison, r²SCAN+rVV10 by the DFT code puts the limiting saddle 0.97 eV above the same form of the vacancy, in the same supercell, where HSE06 has 1.02.", "On the vacancy as r²SCAN+rVV10 had relaxed it, HSE06 found forces of 0.18 eV/Å (rms), and took 1 step, which moved atoms by up to 0.06 Å. On the saddle as r²SCAN+rVV10 had relaxed it, HSE06 found forces of 0.15 eV/Å (rms), and took 1 step, which moved atoms by up to 0.08 Å.", "Of 22 candidate hops, the potential has a finished band for 13. With no correction for the cell's size, it has the limiting hop's top at 0.97 eV. The lowest hops that this calculation left to the potential are one from S2 to S2, of 3.36 Å in the ac plane, with its top at 0.88 eV; one from S3 to S4, of 3.50 Å in the ac plane, at 1.19 eV; one from S5 to S4, of 3.96 Å in the ac plane, at 1.26 eV. Those with no finished band include one from S1 to S4, of 3.87 Å, whose roughly relaxed middle lies at 1.57 eV.", "To the potential this lattice is squeezed, with a mean pressure of 1.1 GPa, which can shift its own values.", "In the supercell the potential has 0.90 eV for the saddle that limits its own easiest path, and on the same structures, with no atom moved, a second potential, PET-OMat, has 0.93 eV.", "The remaining notes are on the crystal's structure and ground state.", "The crystal lies 32 meV per atom above another structure of this formula, a measured one (COD 9003474) in space group Pnma."]}, "run_times": {"this_property": ["HSE06 single point, 38 runs: from 11 s (15 atoms, 25 k-points) to 91 s (44 atoms, 1 k-point, charged cell) on 16 vCPUs, summing to 18 min.", "The learned potential PET-MAD, relaxations and nudged elastic bands for a vacancy's hops, then single points of the smaller cell in PET-OMat (44 atoms, at least 13 paths, minima and saddles relaxed again with 314 atoms): 26 min on 16 vCPUs (AMD EPYC).", "The learned potential PET-MAD, finite-difference Hessian to precondition DFT's steps, 12 runs (44 atoms): 20 to 36 s each on 4 vCPUs, summing to 5.7 min.", "r²SCAN+rVV10 single point, 57 runs (44 atoms, 1 k-point, charged cell): 15 to 30 s each on 4 vCPUs (Intel Xeon), summing to 20 min.", "Together these used 14 vCPU-hours."]}}